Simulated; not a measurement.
{"subject": "Diffusion of one W adatom on Mo(110)", "series": ["Adatoms on Mo(110), in which the adatom changes", "W adatoms on metals' bcc (110) faces, in which the substrate's metal changes"], "substrate": "The cell has Mo₆₄ and one adatom, in 10.89 × 10.89 Å at 109°, and is 22.2 Å high. It was cut from the bcc crystal (a = 3.143 Å in r²SCAN+rVV10), with close-packed rows along x, and its lowest 32 atoms are held. The clean slab was relaxed in each semilocal method, also from one random shake, which found nothing lower by over 0.02 eV. No other reconstruction was tried, whatever the real face does.", "method": {"r²SCAN+rVV10": "Plane-wave PAW in the DFT code, with a cutoff of 450 eV (the middle of a smooth one), 3 × 3 k-points centred on Γ, Gaussian smearing of 0.15 eV extrapolated to zero, and a dipole correction. Sites and saddles were run without spin, unless a test of each found a lower magnetic state. Each site and saddle is converged to 0.03 eV/Å on DFT's own forces, and each saddle's DFT curvature along its path is negative or nearly zero, unless a doubt says otherwise. Forces had an SCF tolerance of 1e-6 eV an atom, which is looser than the default. Each energy had the default, and the program's search for lower electronic states.", "PBEsol": "Converged in the same way at its own lattice constant (-0.4%), with a cutoff of 420 eV. Its points began at r²SCAN+rVV10's, and it had no search of its own for other sites or paths.", "RPBE": "Converged in the same way at its own lattice constant (+1.0%), with a cutoff of 420 eV. Its points began at r²SCAN+rVV10's, and it had no search of its own for other sites or paths.", "search": "The learned potential PET-MAD-S v1.6.0 and then PET-OMat-S v1.0.0, corrected to this case's 10 r²SCAN+rVV10 points, proposed the structures. From 6 unlike places it found 1 site and traced 2 paths between sites, and 2 exchanges with one surface atom, of which DFT followed the lowest if it came within about 0.6 eV of the hops. Every energy here is DFT's, but which sites a saddle joins, and the stability of each point in other directions, rest on that corrected potential. An exchange that DFT didn't follow can still end far below the adatom's lowest site.", "left_out": "The energies have no zero-point or thermal part, and no spin–orbit coupling. The cell is neutral, and the surface has no defects but those named."}, "known_errors": ["Against 87 measured barriers on flat faces, mostly of metals, r²SCAN+rVV10's median error is 26% (0.08 eV), more often too high than too low, which misses our mark of 20%. Between cases that share an adatom or a substrate and differ by over 0.1 eV, it has the right order in 169 of 186 pairs, with a mean error of 47% of the mean difference. The measurements have errors too, and those of different laboratories sometimes differ severalfold. On the 67 that all three have, the median errors are 25% in r²SCAN+rVV10, 26% in PBEsol and 19% in RPBE.", "Against 26 measured adsorption energies of metal atoms, nearly all on metals, r²SCAN+rVV10's median error is 26% (0.53 eV; always guessing the measured median gives 15%), and it binds too strongly in 21. That misses our mark of 10%.", "A harder search from other starts, begun on another potential, was made for 24 random cases of this sort. It changed none of 31 barriers by over 0.03 eV, and 2 more had a value in only one of the searches. Rearranged structures are only met by chance, and it met one over 0.1 eV below the usual search's lowest in 1 of those cases. In one its lowest site was 1.6 eV (20%) higher.", "In 15 random cases on flat metals, two more layers with a finer k-mesh and more vacuum changed barriers by a mean of 0.01 eV (2% of their mean size) and at most 0.03 eV, and adsorption energies by a mean of 0.04 eV (1% or less of their mean size) and at most 0.14 eV. In 1 case the larger cell gave no barrier. In one more the two cells' lowest sites were unlike structures, 2.8 eV apart.", "In 11 random cases on flat metals, a wider cell changed barriers by a mean of 0.01 eV (3% of their mean size) and at most 0.07 eV, and adsorption energies by a mean of 0.04 eV (1% of their mean size) and at most 0.11 eV. In one more the two cells' lowest sites were unlike structures, 1.1 eV apart."], "meanings": "An adsorption energy is from the clean slab and the free atom, and is negative where the atom binds. A barrier for hopping is the highest saddle on the lowest route that was found from the adatom's lowest site to a copy of it, less that site's energy. A structure counts as rearranged, and not as a site, if an atom of the slab has left its place, or if the adatom lies over 2 Å below where it would touch the slab from above (by covalent radii).", "energies_eV": {"barrier for hopping, in the easiest direction": {"r²SCAN+rVV10": 0.713, "PBEsol": 0.712, "RPBE": 0.677}, "adsorption energy": {"r²SCAN+rVV10": -6.472, "PBEsol": -7.308, "RPBE": -6.059}}, "agreement_between_methods": ["The barrier for hopping spans 0.036 eV among these 3 methods, or 5% of their mean size.", "The adsorption energy spans 1.249 eV among these 3 methods, or 19% of their mean size.", "They agree on the sign of each energy that more than one of them gives."], "rates_per_second": {"about": "At 25, 100, 250 and 400 °C, for crossing one copy of that saddle from the site that its barrier counts from, by transition-state theory with no tunnelling or recrossing. Every method takes r²SCAN+rVV10's prefactors, which treat the adatom alone, on a held slab, as a quantum harmonic oscillator. The prefactors haven't been checked against measurements, and an error of 0.1 eV in a barrier changes a rate 49-fold at 25 °C and 5.6-fold at 400 °C.", "hopping, in the easiest direction": {"prefactor": "1.5e12, 1.5e12, 1.5e12, 1.5e12 (from vibrations of 1.5, 3.3 and 5.5 THz at the site, and 3.2 and 5.5 THz across the saddle)", "r²SCAN+rVV10": "1.3e0, 3.6e2, 2.1e5, 7.0e6", "PBEsol": "1.4e0, 3.7e2, 2.1e5, 7.1e6", "RPBE": "5.5e0, 1.1e3, 4.6e5, 1.3e7", "fastest_over_slowest": "4.1, 3.1, 2.2, 1.9"}}, "routes_in_r²SCAN+rVV10": {"barrier for hopping, in the easiest direction": "Routes of this height span the whole plane. On the corrected potential one of them has 1 move, of 2.7 Å, and advances by (-0.9, 2.6) Å."}, "sites_and_saddles_in_r²SCAN+rVV10": {"lowest site": {"place": "a long bridge (the lattice's own site)", "nearest_neighbours_A": "2 Mo at 2.41, 2 Mo at 2.75", "height_over_the_clean_slab's_outermost_atom_A": 1.81, "most_displaced_atom_of_the_slab": "Mo, by 0.13 Å", "adatom's_Bader_charge_e": -0.21, "adatom's_Hirshfeld_moment_muB": 0.0, "change_in_the_work_function_eV": -0.42, "atoms_around_the_adatom_A": "W 0.00 0.00 0.00; Mo 0.93 1.31 -1.80; Mo -0.93 -1.31 -1.80; Mo -1.77 1.25 -1.68; Mo 1.77 -1.25 -1.68; Mo 0.00 0.00 -3.97"}, "saddle of the hop": {"energy_over_the_lowest_site_eV": 0.713, "place": "a short bridge", "nearest_neighbours_A": "2 Mo at 2.35", "height_over_the_clean_slab's_outermost_atom_A": 1.83, "most_displaced_atom_of_the_slab": "Mo, by 0.13 Å", "adatom's_Bader_charge_e": -0.18, "adatom's_Hirshfeld_moment_muB": 0.0, "change_in_the_work_function_eV": -0.36, "adatom's_rough_share_of_the_motion_along_the_path": 0.93, "atoms_around_the_adatom_A": "W 0.00 0.00 0.00; Mo 1.47 0.01 -1.83; Mo -1.47 -0.02 -1.83; Mo 0.42 2.48 -1.73; Mo -0.42 -2.48 -1.73; Mo 2.29 -2.57 -1.78; Mo -2.29 2.57 -1.78; Mo 0.43 -1.30 -3.96; Mo -0.43 1.30 -3.96"}}, "clean_surface": {"work_function_eV": {"r²SCAN+rVV10": 4.75, "PBEsol": 4.72, "RPBE": 4.43}, "top_layer's_d_band_centre_from_the_Fermi_level_eV": {"r²SCAN+rVV10": {"Mo": -0.22}}}, "free_atom": {"moment_muB": {"r²SCAN+rVV10": 6.0, "PBEsol": 6.0, "RPBE": 6.0}, "note": "Each is that method's lowest state, while the real atom has 4 unpaired electrons (by ASE's table)."}, "run_times": ["r²SCAN+rVV10 relaxation of a bulk metal in the DFT code (1 atoms): 9 s on 8 vCPUs (AMD EPYC).", "r²SCAN+rVV10 relaxation of a clean slab (64 atoms): 388 s on 16 vCPUs (AMD EPYC).", "search for sites and paths on the learned potential PET-MAD-S v1.6.0 (65 atoms): 230 s on 8 vCPUs (AMD EPYC).", "r²SCAN+rVV10 single points that steer the search in the DFT code, 3 runs (65 atoms): 136 to 437 s each on 16 vCPUs (AMD EPYC 9755, Intel Xeon).", "search for sites and paths on the learned potential PET-OMat-S v1.0.0, corrected to the DFT points so far, 3 runs (65 atoms): 85 to 449 s each on 8 vCPUs (AMD EPYC).", "r²SCAN+rVV10 points that settle a minimum, and its search for lower states, in the DFT code (65 atoms): 1,658 s on 16 vCPUs (Intel Xeon).", "r²SCAN+rVV10 points that settle a saddle, and its search for lower states, in the DFT code (65 atoms): 862 s on 16 vCPUs (Intel Xeon 6975P-C).", "r²SCAN+rVV10 single point of a clean slab, with the search for lower states, in the DFT code (64 atoms): 391 s on 16 vCPUs (AMD EPYC).", "r²SCAN+rVV10 states of a free atom in the DFT code (1 atoms): 31 s on 8 vCPUs (AMD EPYC).", "r²SCAN+rVV10 single points for the adatom's vibrations in the DFT code, 2 runs (65 atoms): 227 to 266 s each on 16 vCPUs (AMD EPYC, Intel Xeon).", "PBEsol relaxation of a bulk metal in the DFT code (1 atoms): 7 s on 8 vCPUs (AMD EPYC).", "PBEsol relaxation of a clean slab, 2 runs (64 atoms): 19 to 195 s each on 16 vCPUs (AMD EPYC).", "PBEsol single point of a clean slab, with the search for lower states, in the DFT code (64 atoms): 199 s on 16 vCPUs (AMD EPYC).", "PBEsol states of a free atom in the DFT code (1 atoms): 13 s on 8 vCPUs (AMD EPYC).", "PBEsol points that settle a minimum, and its search for lower states, in the DFT code (65 atoms): 217 s on 16 vCPUs (AMD EPYC).", "PBEsol points that settle a saddle, and its search for lower states, in the DFT code (65 atoms): 445 s on 16 vCPUs (AMD EPYC 9755).", "RPBE relaxation of a bulk metal in the DFT code (1 atoms): 7 s on 8 vCPUs (AMD EPYC).", "RPBE relaxation of a clean slab, 2 runs (64 atoms): 21 to 323 s each on 16 vCPUs (AMD EPYC).", "RPBE single point of a clean slab, with the search for lower states, in the DFT code (64 atoms): 215 s on 16 vCPUs (AMD EPYC).", "RPBE states of a free atom in the DFT code (1 atoms): 13 s on 8 vCPUs (AMD EPYC).", "RPBE points that settle a minimum, and its search for lower states, in the DFT code (65 atoms): 373 s on 16 vCPUs (Intel Xeon 6975P-C).", "RPBE points that settle a saddle, and its search for lower states, in the DFT code (65 atoms): 379 s on 16 vCPUs (Intel Xeon 6975P-C)."]}